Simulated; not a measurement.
{"formula": "MoNi3P2", "space_group": "Pmc2_1", "property": "optical response and colour of a metal", "method": {"name": "r²SCAN", "program": "dft", "known_error": "In our tests on 21 metals, its reflectance near 633 nm missed the measured one by 4 percentage points in the median, but by 19 to 28 in copper, TiN and AuAl₂, and in an earlier test by 38 in VN."}, "notes": ["The spectrum is that of independent particles, without local fields or spin–orbit coupling. The free electrons' damping isn't calculated, but taken as 0.1 eV. The transitions between bands are smeared by 0.1 eV, and their lifetimes, which would smooth peaks and dips, are left out.", "A reflectance is a flat surface's at normal incidence, and the colour is that of its mirror reflection in daylight. They and ε are means over polarisations. The film is free-standing and has that mean ε, and the sunlight is AM1.5G. The sphere is far smaller than the wavelength, and a value for a range is a mean over photon energy.", "The lowest plasmon is taken as the first energy at which ε₁ rises through zero with an ε₂ under 2, or under 5 if that zero is sharp. The strongest peak of energy loss can lie far higher. Over 8 eV ε₁ often grazes zero, so the plasmon can be many eV wide, and another zero could have counted. Its energy hasn't been tested against measurement."], "structure": {"cell": {"a": 3.547, "b": 6.774, "c": 5.779}, "sites": [["Mo", "2a", 0, 0.0743, 0], ["Ni", "2a", 0, 0.327, 0.3918], ["Ni", "2b", 0.5, 0.1965, 0.6679], ["Ni", "2b", 0.5, 0.4055, 0.0618], ["P", "2a", 0, 0.3725, 0.7789], ["P", "2b", 0.5, 0.1304, 0.2905]], "relaxed_in": "r²SCAN", "starting_structure": "a guess, made by putting other elements into another crystal's structure, and relaxing or resizing it with learned potentials"}, "values": {"unscreened_plasma_energy_of_free_electrons_eV": 2.07, "least_unscreened_plasma_energy_over_polarisations_eV": 1.27, "polarisation_of_plasmon_and_onset": "along c", "lowest_plasmon_eV": 22.46, "interband_onset_eV": null, "reflectance_percent": {"450 nm": 49, "550 nm": 49, "633 nm": 51, "650 nm": 51}, "permittivity_at_633_nm": {"ε1": 6.0, "ε2": 21}, "interband_ε2": {"0.5 eV": 44, "0.75 eV": 55, "1 eV": 39, "1.25 eV": 29, "1.5 eV": 25, "2 eV": 21, "3 eV": 15, "5 eV": 9.9}, "colour_CIELAB": {"L*": 76, "a*": 1, "b*": 1, "C*": 2}, "sunlight_absorbed_by_an_opaque_piece_percent": 46, "daylight_through_a_10_nm_film_percent": 23, "width_of_hyperbolic_range_eV": 0.0, "absorption_of_a_small_sphere_in_water_um2_per_um3": {"400 to 700 nm": 13, "700 to 1350 nm": 4.7}, "mean_interband_ε2_from_800_to_2500_nm": 39}, "ground_state": {"method": "r²SCAN", "program": "dft", "energy_above_hull_meV_per_atom": 0, "magnetic_order": "none"}, "notes_on_the_results": {"notes": ["The free electrons' plasma energy is 2.07 eV (1.9 along a, 1.3 along b and 2.8 along c). The plasmon is given for light polarised along c, where the crystal conducts best. That polarisation's ε₁ first rises through zero at 0.35 eV, but with an ε₂ of 51 that is too damped to count as a plasmon. The lowest zero that is sharp, or has little loss, is the plasmon at 22.46 eV.", "Up to 8 eV, the mean ε₂ of the transitions between bands has a local peak of 56 at 0.7 eV. For light polarised along c, the ε₂ of the transitions between bands is already over 1 at 0.3 eV, the lowest energy that is looked at, so no onset is given. A clear window, in which it stays under 1 just above the plasmon, is looked for only where the plasmon lies under 5 eV.", "At 633 nm, depending on the polarisation, it reflects 50% along a, 54% along b and 49% along c, a contrast of 5 points.", "The absorption of a small sphere of it in water has no strong, clear peak between 0.5 and 5 eV, but rises to 45 μm² per μm³ by 5 eV. The sphere's plasmon needs ε₁ near −3.5 and a small ε₂.", "From 7.01 eV to 7.86 eV, ε₁ is negative for one polarisation and positive for another, and that is the widest of several such stretches. But to count as hyperbolic it has to be larger in size than ε₂ in both, and no such range is 0.05 eV wide. Within that stretch it comes nearest at 7.64 eV, where ε is −0.89 + 7.9i along a, 0.57 + 7.2i along b and −0.13 + 7.1i along c."]}, "run_times": {"this_property": ["r²SCAN single point with independent-particle optics (12 atoms, 450 k-points, 225-point k-mesh for the optics, 165 bands, k·p interpolation between the k-points): 2.7 min on 4 vCPUs (AMD EPYC)."]}}